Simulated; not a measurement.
{"formula": "MgIrGa", "space_group": "P-6m2", "property": "electric field gradients and quadrupole couplings", "method": {"name": "r²SCAN", "program": "dft", "known_error": "These runs use's own PAW data, which differ from the ground state's."}, "notes": ["The gradients are for atoms at rest. Vzz is the tensor's principal value of largest size. A coupling is the size of eQVzz/h, for the isotope's tabulated quadrupole moment Q (Stone, IAEA, INDC(NDS)-0833, 2021).", "Spin–orbit coupling is left out, which can move the gradients at and beside Ir. In our tests it moved some heavy elements' by next to nothing, and Bi's in Bi₂Se₃ by over half."], "caution": "Some of these results are doubtful; see the notes after them.", "values": {"sites": {"Mg": {"Vzz_1e21_V_per_m2": 0.26, "asymmetry": 0.0, "isotope": "25Mg", "quadrupole_coupling_size_MHz": 1.25, "highest_NQR_line_MHz": 0.375}, "Ir": {"Vzz_1e21_V_per_m2": -9.83, "asymmetry": 0.0, "Vzz_axis": "along c", "isotope": "191Ir", "quadrupole_coupling_size_MHz": 194, "highest_NQR_line_MHz": 97.0}, "Ga": {"Vzz_1e21_V_per_m2": 16.5, "asymmetry": 0.0, "isotope": "69Ga", "quadrupole_coupling_size_MHz": 68.4, "highest_NQR_line_MHz": 34.2}}}, "structure": {"cell": {"a": 4.26, "c": 3.027}, "sites": [["Mg", "1a", 0, 0, 0], ["Ir", "1d", "1/3", "2/3", 0.5], ["Ga", "1f", "2/3", "1/3", 0.5]], "relaxed_in": "r²SCAN", "starting_structure": "a calculated one from the Alexandria database"}, "ground_state": {"method": "r²SCAN", "program": "dft", "energy_above_hull_meV_per_atom": null, "magnetic_order": "none"}, "notes_on_the_results": {"notes": ["By Löwdin's projections in the DFT code, Ir's d orbitals hold 8.37 electrons, and dxy + dx²−y² − (dxz + dyz)/2 − dz² is −0.04, with z along the axis of Vzz. These counts move charge from anions to cations, so they compare only between sites with like neighbours, and to about 0.03 electron. A positive imbalance makes Vzz more positive, but uneven p orbitals, which aren't counted, often outweigh it.", "The gradient at Ir is less sure than the known error says.", "At Mg and Ga, a coarser mesh of k-points may change the gradient by up to a quarter, or by 0.04 × 10²¹ V/m² where it is small.", "The remaining notes are on the crystal's structure and ground state.", "We don't give the energy above the hull, which is in doubt."]}, "run_times": {"this_property": ["r²SCAN single point with electric field gradients (3 atoms, 25,012 k-points): 2.0 min on 4 vCPUs (Intel Xeon).", "r²SCAN single point with electric field gradients on a coarser k-mesh as a check (3 atoms, 9,747 k-points): 17 s on 4 vCPUs (Intel Xeon).", "r²SCAN single point (3 atoms, 5,632 k-points): 22 s on 4 vCPUs (Intel Xeon).", "Together these used 11 vCPU-minutes."]}}